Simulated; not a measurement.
{"material": "ScAu on AlGaN₂(000-1)", "family": "contacts to nitride semiconductors", "design": {"semiconductor": "AlGaN2", "face": "(000-1)", "contact": "ScAu"}, "name": "ScAu on AlGaN₂(000-1)", "semiconductor": "AlGaN2", "semiconductor_face": "(000-1)", "contact": "ScAu", "contact_structure": "relaxed from COD 1510291", "contact_space_group": "Pm-3m", "spin": "none, so any magnetic order is left out", "terminating_element": null, "segregated_element": null, "method": "Periodic cells of alternating semiconductor and contact, each with two interfaces and its own orientation of the contact, which takes the strain. The learned potential PET-MAD chose each cell's endings and arrangement. Our DFT code then relaxed all but the semiconductor's middle in r²SCAN (PAW, 480 eV). A barrier joins r²SCAN's Fermi level to the bulk's HSE06 band edges through the electrostatic potential in that middle, with spin–orbit coupling in the valence edge. It is the named face's, and the interface energy is the mean of that face's and the opposite one's. The interface energy is against the bulk semiconductor and the strained contact, whose strain energy is the learned potential's, at the chemical potentials given, which are in the middle of any range that is left free, and against the pure element for any added atoms. That with no reservoir has each cell at the potentials that favour it least, of those that the two crystals allow with the difference between the two mixed elements held as given. A relaxation has settled once its forces are under 0.12 eV/Å and the next step promises under 0.03 eV, or once they are under 0.35 eV/Å and two steps have gained under 0.03 eV.", "check_against_measurements": {"summary": "This method failed its comparison with measurements on such contacts. Against published electron barriers of 13 contacts on GaN and AlN, it was 1.16 eV off (root mean square), though studies of n-type and p-type layers differ by more than that among themselves. Within one study, the difference between two contacts was 1.00 eV off, which is worse than the 0.42 eV of predicting none. AlGaN₂, BN, most compounds and interface energies are unchecked. That comparison came before the search was made to favour stoichiometric faces, and a rerun of most of its cases was still worse than predicting none. The calculated gaps of GaN and AlN are 3.15 and 5.61 eV, against a measured 3.43 (Liu et al., MRS Proceedings) and 6.02 (Physical Review B 82, 075208, 2010). So these values are this method's, and aren't known to be a real contact's.", "properties": {}}, "notes": ["across this face the ordered alloy is a stack of pure planes, and each face is tried with only three of its four endings, so which parent compound's layer the contact meets, and a surplus of up to a plane, needn't be a preference", "on this polar face the barrier is rough, as the potential's slope in the semiconductor's middle is followed in a straight line to the face", "every interface is clean and at 0 K; the search lets the outer 3 to 4 Å of each crystal mix, which for a reactive metal can take up most or all of the contact, as that may be only 11 Å thick", "the search is short and can miss the lowest arrangement, and the barriers have no image lowering or band bending", "the k-mesh is shifted to leave out the zone's centre, so states at a band's very edge aren't sampled; a negative barrier means that the Fermi level lies in the band, and its size is rough", "VASP supplied the band edges' small steps from the k-mesh to the true extrema, and the spin–orbit shift", "the two mixed elements' chemical potentials differ as the energies of formation of AlN and GaN do, or as nearly as the contact allows", "in choosing the cells, any more or less N than a stoichiometric face has was priced at whichever end of the semiconductor's range of chemical potentials favours it least", "AlGaN₂ is an ordered crystal, which stands for the alloy with equal parts", "the search could add or remove outer atoms, so the element that meets the contact needn't be the one that usually ends this face"], "caution": "Some of these results are doubtful; see the notes after them.", "electron_barrier_eV": 1.62, "hole_barrier_eV": 2.56, "hse06_band_gap_eV": 4.18, "interface_energy_J_per_m2": 0.35, "interface_energy_with_no_reservoir_J_per_m2": 1.05, "values_are": "means over the cells", "cells_without_a_result": 0, "barrier_standard_error_eV": 0.27, "barrier_standard_error_is": "from the 0.27 eV by which such a contact's cells usually scatter", "chemical_potentials_against_the_elements_eV": {"Al": -2.6, "Ga": -0.65, "N": -0.65, "Sc": -0.88, "Au": -0.88}, "cells": [{"contact_face": "(111)", "contact_strains_percent": [0.4, 0.4], "area_angstrom2": 60.0, "formula": "Al31Au18Ga29N64Sc21", "electron_barrier_eV": 1.62, "hole_barrier_eV": 2.56, "interface_energy_J_per_m2": 0.35, "rough_electron_barrier_at_the_opposite_face_eV": 0.78, "k_mesh": [4, 4, 1], "largest_force_eV_per_angstrom": 0.098, "relaxation_settled": true, "thickest_mixed_layer_angstrom": 3.6, "contact_atoms": 39, "contact_atoms_over_3.6_angstrom_from_the_semiconductors": 19, "structure_from_the_learned_potential": {"lattice_angstrom": [[6.291, 5.448, 0.0], [-7.864, 2.724, 0.0], [-1.132, -1.804, 36.011]], "species": ["Au", "Au", "Au", "N", "Au", "Sc", "Au", "Au", "Ga", "Sc", "N", "Sc", "Al", "Sc", "N", "N", "N", "Sc", "N", "N", "N", "Al", "Al", "Al", "Ga", "N", "Ga", "Ga", "Ga", "N", "N", "N", "N", "N", "N", "Ga", "Ga", "Ga", "Al", "Al", "Al", "Al", "Al", "Al", "Al", "N", "N", "N", "N", "N", "N", "N", "Ga", "Ga", "Ga", "Ga", "Ga", "Ga", "Ga", "N", "N", "N", "N", "N", "N", "N", "Al", "Al", "Al", "Al", "Al", "Al", "Al", "N", "N", "N", "N", "N", "N", "N", "Ga", "Ga", "Ga", "Ga", "Ga", "Ga", "Ga", "N", "N", "N", "N", "N", "N", "N", "Al", "Al", "Al", "Al", "Al", "Al", "Al", "N", "N", "N", "N", "N", "N", "N", "Ga", "Ga", "Ga", "Ga", "Ga", "Ga", "Ga", "N", "N", "N", "N", "N", "N", "N", "Al", "Al", "Al", "Al", "Al", "Al", "Sc", "N", "N", "N", "N", "N", "N", "N", "Sc", "Sc", "Sc", "Au", "Au", "Au", "Sc", "Sc", "Sc", "Au", "Au", "Au", "Sc", "Sc", "Sc", "Au", "Au", "Au", "Sc", "Sc", "Sc", "Au", "Au", "Au", "Sc", "Sc", "Sc"], "cartesian_positions_angstrom": [[-0.073, 5.498, -14.993], [-1.378, 0.81, -14.978], [-4.524, 4.261, -14.989], [2.961, 5.173, -13.889], [-0.047, 3.051, -13.353], [2.114, 6.959, -13.481], [-1.546, 7.189, -13.046], [-2.364, 4.502, -12.979], [-6.388, 3.821, -13.098], [3.224, 3.435, -12.922], [1.67, 6.602, -11.507], [-0.144, 5.438, -11.198], [-4.763, 2.508, -10.215], [-1.586, 2.712, -10.825], [-6.332, 3.507, -9.906], [3.115, 3.441, -10.774], [0.139, 3.646, -10.036], [2.887, 5.436, -10.241], [-1.542, 0.821, -9.974], [-1.631, 6.279, -9.91], [-3.253, 3.579, -9.869], [1.493, 2.506, -10.701], [-7.898, 2.603, -10.515], [-3.109, 5.309, -10.568], [0.014, 3.676, -8.056], [1.529, 2.713, -7.299], [-3.152, 3.594, -7.914], [-1.534, 0.919, -7.975], [-1.545, 6.329, -7.962], [-7.872, 2.7, -7.291], [-3.104, 5.416, -7.268], [3.146, 5.473, -7.344], [-1.537, 2.728, -7.327], [-4.73, 2.759, -7.212], [0.013, 5.442, -7.285], [3.153, 3.606, -7.469], [-6.301, 3.612, -7.92], [1.515, 6.423, -8.058], [-4.724, 2.729, -5.346], [-3.099, 5.422, -5.342], [-1.559, 2.725, -5.403], [0.011, 5.446, -5.392], [-0.004, -0.012, -5.384], [1.524, 2.705, -5.356], [3.142, 5.496, -5.379], [-6.306, 3.631, -4.81], [3.143, 3.631, -4.906], [-3.132, 3.621, -4.814], [-1.56, 6.353, -4.815], [-1.571, 0.911, -4.835], [-0.008, 3.636, -4.815], [1.573, 6.356, -4.814], [-6.291, 3.632, -2.846], [3.145, 3.632, -2.846], [-3.145, 3.632, -2.846], [-1.573, 6.356, -2.846], [-1.573, 0.908, -2.846], [0.0, 3.632, -2.846], [1.573, 6.356, -2.846], [-4.718, 2.724, -2.178], [-3.145, 5.448, -2.178], [-1.573, 2.724, -2.178], [0.0, 5.448, -2.178], [0.0, 0.0, -2.178], [1.573, 2.724, -2.178], [3.145, 5.448, -2.178], [-4.718, 2.724, -0.286], [-3.145, 5.448, -0.286], [-1.573, 2.724, -0.286], [0.0, 5.448, -0.286], [0.0, 0.0, -0.286], [1.573, 2.724, -0.286], [3.145, 5.448, -0.286], [-6.291, 3.632, 0.286], [3.145, 3.632, 0.286], [-3.145, 3.632, 0.286], [-1.573, 6.356, 0.286], [-1.573, 0.908, 0.286], [0.0, 3.632, 0.286], [1.573, 6.356, 0.286], [-6.291, 3.632, 2.252], [3.145, 3.632, 2.252], [-3.145, 3.632, 2.252], [-1.573, 6.356, 2.252], [-1.573, 0.908, 2.252], [0.0, 3.632, 2.252], [1.573, 6.356, 2.252], [-4.718, 2.724, 2.919], [-3.145, 5.448, 2.919], [-1.573, 2.724, 2.919], [0.0, 5.448, 2.919], [0.0, 0.0, 2.919], [1.573, 2.724, 2.919], [3.145, 5.448, 2.919], [-4.718, 2.728, 4.804], [-3.148, 5.45, 4.801], [-1.568, 2.724, 4.804], [0.002, 5.445, 4.801], [0.004, 0.003, 4.801], [1.574, 2.725, 4.809], [3.144, 5.446, 4.804], [-6.29, 3.631, 5.402], [3.146, 3.632, 5.403], [-3.141, 3.634, 5.39], [-1.572, 6.356, 5.383], [-1.573, 0.903, 5.39], [-0.0, 3.632, 5.402], [1.569, 6.359, 5.39], [-1.573, 6.357, 7.315], [1.56, 6.374, 7.331], [-1.581, 0.889, 7.33], [-3.124, 3.637, 7.331], [0.006, 3.62, 7.355], [-6.282, 3.645, 7.355], [3.131, 3.635, 7.355], [-1.569, 2.695, 8.018], [3.117, 5.461, 8.019], [-4.694, 2.744, 8.019], [-0.015, 5.454, 8.024], [-1.57, 8.158, 8.024], [-3.134, 5.46, 8.025], [1.573, 2.726, 8.049], [6.278, 5.448, 9.88], [0.006, 5.463, 9.88], [-1.594, 2.618, 9.887], [-3.135, 5.439, 9.882], [3.064, 5.522, 9.888], [-4.613, 2.762, 9.889], [1.572, 2.726, 10.166], [-1.592, 0.812, 10.536], [1.499, 6.424, 10.533], [-3.05, 3.665, 10.536], [-0.198, 3.721, 10.593], [3.318, 3.76, 10.597], [-6.267, 3.42, 10.597], [-1.573, 6.358, 10.727], [0.159, 7.42, 12.047], [4.509, 4.598, 12.047], [-1.512, 4.325, 12.047], [-3.654, 4.571, 13.819], [1.024, 5.411, 13.772], [-0.46, 0.876, 13.79], [1.596, 2.71, 14.151], [-3.124, 1.808, 14.422], [-1.561, 6.347, 14.714], [-5.697, 2.784, 15.154], [3.589, 4.542, 15.127], [-0.981, 3.536, 15.133], [-3.628, 4.494, 16.494], [-0.536, 0.914, 16.46], [1.095, 5.455, 16.434], [-3.13, 1.783, 17.45], [-1.518, 6.364, 17.515], [1.606, 2.723, 16.98], [3.67, 4.47, 18.246], [-1.004, 3.623, 18.247], [-5.741, 2.781, 18.262], [-3.718, 4.485, 19.407], [-0.474, 0.903, 19.286], [1.064, 5.511, 19.289], [-3.064, 1.705, 20.373], [-1.554, 6.334, 20.307], [1.52, 2.804, 20.24]]}, "structure_relaxed_in_r2scan": {"lattice_angstrom": [[6.291, 5.448, 0.0], [-7.864, 2.724, 0.0], [-0.987, -1.735, 35.894]], "species": ["Au", "Au", "Au", "N", "Au", "Sc", "Au", "Au", "Ga", "Sc", "N", "Sc", "Al", "Sc", "N", "N", "N", "Sc", "N", "N", "N", "Al", "Al", "Al", "Ga", "N", "Ga", "Ga", "Ga", "N", "N", "N", "N", "N", "N", "Ga", "Ga", "Ga", "Al", "Al", "Al", "Al", "Al", "Al", "Al", "N", "N", "N", "N", "N", "N", "N", "Ga", "Ga", "Ga", "Ga", "Ga", "Ga", "Ga", "N", "N", "N", "N", "N", "N", "N", "Al", "Al", "Al", "Al", "Al", "Al", "Al", "N", "N", "N", "N", "N", "N", "N", "Ga", "Ga", "Ga", "Ga", "Ga", "Ga", "Ga", "N", "N", "N", "N", "N", "N", "N", "Al", "Al", "Al", "Al", "Al", "Al", "Al", "N", "N", "N", "N", "N", "N", "N", "Ga", "Ga", "Ga", "Ga", "Ga", "Ga", "Ga", "N", "N", "N", "N", "N", "N", "N", "Al", "Al", "Al", "Al", "Al", "Al", "Sc", "N", "N", "N", "N", "N", "N", "N", "Sc", "Sc", "Sc", "Au", "Au", "Au", "Sc", "Sc", "Sc", "Au", "Au", "Au", "Sc", "Sc", "Sc", "Au", "Au", "Au", "Sc", "Sc", "Sc", "Au", "Au", "Au", "Sc", "Sc", "Sc"], "cartesian_positions_angstrom": [[-0.209, 5.537, -14.914], [-1.508, 0.78, -14.914], [-4.6, 4.311, -14.904], [2.917, 5.203, -13.852], [0.023, 3.116, -13.316], [2.035, 6.976, -13.494], [-1.609, 7.286, -12.972], [-2.357, 4.561, -12.935], [-6.369, 3.859, -13.021], [3.267, 3.515, -12.872], [1.655, 6.65, -11.481], [-0.168, 5.503, -11.212], [-4.776, 2.615, -10.291], [-1.578, 2.742, -10.863], [-6.352, 3.533, -9.885], [3.113, 3.466, -10.628], [0.12, 3.681, -10.012], [2.877, 5.504, -10.271], [-1.55, 0.87, -9.95], [-1.641, 6.315, -9.88], [-3.249, 3.59, -9.854], [1.479, 2.549, -10.651], [-7.925, 2.632, -10.529], [-3.09, 5.323, -10.56], [0.002, 3.684, -8.06], [1.54, 2.724, -7.303], [-3.151, 3.598, -7.926], [-1.536, 0.929, -7.988], [-1.548, 6.343, -7.967], [-7.878, 2.711, -7.272], [-3.123, 5.427, -7.272], [3.152, 5.454, -7.336], [-1.541, 2.734, -7.305], [-4.731, 2.755, -7.211], [0.006, 5.446, -7.27], [3.152, 3.602, -7.681], [-6.308, 3.613, -7.922], [1.514, 6.419, -8.05], [-4.722, 2.725, -5.354], [-3.124, 5.436, -5.361], [-1.56, 2.728, -5.403], [0.006, 5.448, -5.393], [-0.008, -0.004, -5.384], [1.545, 2.717, -5.375], [3.14, 5.47, -5.396], [-6.302, 3.634, -4.802], [3.141, 3.632, -4.848], [-3.135, 3.628, -4.804], [-1.568, 6.357, -4.805], [-1.579, 0.911, -4.821], [-0.002, 3.635, -4.806], [1.574, 6.354, -4.804], [-6.291, 3.632, -2.846], [3.145, 3.632, -2.846], [-3.145, 3.632, -2.846], [-1.573, 6.356, -2.846], [-1.573, 0.908, -2.846], [0.0, 3.632, -2.846], [1.573, 6.356, -2.846], [-4.718, 2.724, -2.178], [-3.145, 5.448, -2.178], [-1.573, 2.724, -2.178], [0.0, 5.448, -2.178], [0.0, 0.0, -2.178], [1.573, 2.724, -2.178], [3.145, 5.448, -2.178], [-4.718, 2.724, -0.286], [-3.145, 5.448, -0.286], [-1.573, 2.724, -0.286], [0.0, 5.448, -0.286], [0.0, 0.0, -0.286], [1.573, 2.724, -0.286], [3.145, 5.448, -0.286], [-6.291, 3.632, 0.286], [3.145, 3.632, 0.286], [-3.145, 3.632, 0.286], [-1.573, 6.356, 0.286], [-1.573, 0.908, 0.286], [0.0, 3.632, 0.286], [1.573, 6.356, 0.286], [-6.291, 3.632, 2.252], [3.145, 3.632, 2.252], [-3.145, 3.632, 2.252], [-1.573, 6.356, 2.252], [-1.573, 0.908, 2.252], [0.0, 3.632, 2.252], [1.573, 6.356, 2.252], [-4.718, 2.724, 2.919], [-3.145, 5.448, 2.919], [-1.573, 2.724, 2.919], [0.0, 5.448, 2.919], [0.0, 0.0, 2.919], [1.573, 2.724, 2.919], [3.145, 5.448, 2.919], [-4.719, 2.727, 4.816], [-3.15, 5.449, 4.813], [-1.57, 2.722, 4.816], [0.001, 5.443, 4.814], [0.003, 0.003, 4.813], [1.572, 2.724, 4.821], [3.143, 5.445, 4.816], [-6.29, 3.632, 5.394], [3.144, 3.632, 5.393], [-3.141, 3.633, 5.381], [-1.573, 6.356, 5.372], [-1.574, 0.903, 5.382], [0.0, 3.63, 5.393], [1.569, 6.358, 5.381], [-1.574, 6.356, 7.32], [1.559, 6.372, 7.342], [-1.581, 0.887, 7.342], [-3.125, 3.634, 7.342], [0.008, 3.616, 7.368], [-6.282, 3.646, 7.37], [3.128, 3.632, 7.369], [-1.568, 2.695, 8.0], [3.118, 5.457, 7.999], [-4.696, 2.742, 8.0], [-0.015, 5.45, 7.995], [-1.569, 8.158, 7.998], [-3.136, 5.457, 7.996], [1.572, 2.723, 8.043], [6.268, 5.437, 9.877], [0.002, 5.471, 9.873], [-1.601, 2.621, 9.894], [-3.128, 5.435, 9.874], [3.071, 5.52, 9.895], [-4.619, 2.749, 9.896], [1.573, 2.722, 10.211], [-1.59, 0.82, 10.502], [1.504, 6.411, 10.499], [-3.063, 3.662, 10.502], [-0.199, 3.724, 10.57], [3.325, 3.756, 10.572], [-6.273, 3.412, 10.573], [-1.573, 6.353, 10.655], [0.132, 7.431, 12.088], [4.499, 4.574, 12.089], [-1.494, 4.34, 12.076], [-3.649, 4.587, 13.772], [1.03, 5.414, 13.727], [-0.45, 0.87, 13.75], [1.597, 2.704, 14.142], [-3.114, 1.822, 14.401], [-1.554, 6.355, 14.666], [-5.678, 2.815, 15.154], [3.554, 4.559, 15.063], [-0.953, 3.544, 15.077], [-3.593, 4.538, 16.445], [-0.544, 0.931, 16.416], [1.104, 5.484, 16.377], [-3.127, 1.821, 17.357], [-1.484, 6.417, 17.484], [1.628, 2.754, 16.912], [3.678, 4.494, 18.208], [-0.968, 3.674, 18.213], [-5.705, 2.844, 18.231], [-3.659, 4.485, 19.355], [-0.448, 0.946, 19.225], [1.08, 5.597, 19.235], [-3.011, 1.738, 20.302], [-1.514, 6.435, 20.254], [1.53, 2.879, 20.172]]}}], "notes_on_the_results": {"notes": ["in cell 1 one or more of the contact's atoms have at least four N neighbours, as in their nitride, which the mixed layer's thickness can miss; the barrier is that of this reacted interface", "in its cell the two crystals have mixed, so the interface isn't abrupt: the barrier there is that of the mixed layer found, and not of the contact's own crystal and face, and the interface energy includes the heat of that reaction, as far as this thin cell and short search let it go", "the search could add or remove atoms at the chemical potentials given, as if from a reservoir, and the interface energy includes what that gained; had the two crystals been their only source, with pure elements left over or the alloy's proportions shifted, the same cells would give 1.05 J/m², or less if those elements reacted in turn"]}, "run_times": ["structure search with the learned potential PET-MAD, 2 runs (160 to 163 atoms): 968 to 985 s each on 16 vCPUs (AMD EPYC).", "r²SCAN relaxation in our DFT code (163 atoms): 344 s on 16 vCPUs (Intel Xeon).", "r²SCAN single point in our DFT code (163 atoms): 902 s on 16 vCPUs (AMD EPYC)."]}